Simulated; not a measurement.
{"formula": "Bi2NiAlO6", "space_group": "R3", "property": "piezoelectric response", "method": {"name": "r²SCAN+U (U = 2.4 eV on Ni), from the Berry phases and stresses of strained cells, the Born charges and the vibrations at Γ, at 0 K, with those charges from Berry phases, and with the electronic permittivity in HSE06, in its magnetic order and averaged over that order's domains", "program": "dft", "known_error": "In our tests of r²SCAN on three crystals like wurtzite, d₃₃ was 2 to 20% from the measured one, and a soft crystal's coefficients, or those whose electrons' and atoms' parts largely cancel, can be much further off; none of those tests was on a magnet."}, "notes": ["Perturbation theory here doesn't take r²SCAN with spin, so the electronic permittivity, on which k² and g rest in part, is HSE06's. In our tests HSE06's electronic permittivity was 5% below the measured one in MnO, and 7 to 25% below PBEsol+U's in four oxides.", "The coefficients are the independent ones of one structural domain, in Voigt's notation, with x along a and y in the plane of a and b. e is for a held strain, and d for a free crystal. Both change sign in the inverted crystal.", "The values leave out spin–orbit coupling.", "The remaining notes are on the crystal's structure and ground state.", "In our tests on oxides of divalent Mn or Ni, the gap in r²SCAN with a U was mostly too narrow, by up to 1.8 eV.", "r²SCAN+U can choose the wrong magnetic order, or give one to a crystal that really has none."], "caution": "The crystal's structure or ground state is in some doubt; see the notes after the results.", "structure": {"cell": {"a": 5.437, "c": 13.772}, "sites": [["Bi", "3a", 0, 0, 0], ["Bi", "3a", 0, 0, 0.5083], ["Al", "3a", 0, 0, 0.2238], ["Ni", "3a", 0, 0, 0.7253], ["O", "9b", 0.0991, 0.3367, 0.2909], ["O", "9b", 0.0914, 0.7271, 0.797]], "relaxed_in": "r²SCAN+U (U = 2.4 eV on Ni)", "starting_structure": "a guess, made by putting other elements into a known structure and scaling its cell"}, "values": {"largest_longitudinal_e_C_per_m2": 2.4, "largest_longitudinal_d_pC_per_N": 12.5, "largest_shear_d_pC_per_N": 20.2, "size_of_hydrostatic_d_pC_per_N": 15.3, "largest_longitudinal_g_mV_m_per_N": 46.6, "largest_thickness_coupling_k2_percent": 11.9, "largest_shear_thickness_coupling_k2_percent": 7.9, "largest_clamped_film_e31f_C_per_m2": 0.85, "largest_harvesting_figure_GPa": 3.2, "e_C_per_m2": {"e11": -0.33, "e14": -0.21, "e15": 1.25, "e22": 0.32, "e31": 1.65, "e33": 2.15}, "d_pC_per_N": {"d11": -1.8, "d14": -2.5, "d15": 18.8, "d22": 3.1, "d31": 2.4, "d33": 10.5}, "elastic_constants_GPa": {"C11": 265, "C12": 127, "C13": 67.7, "C33": 174, "C44": 67.3, "C14": 5.8, "C15": -3.5}}, "ground_state": {"method": "r²SCAN+U", "program": "dft", "energy_above_hull_meV_per_atom": 89, "magnetic_order": "antiferromagnetic", "kind_of_order_is_decided_in_this_method": false}, "notes_on_the_results": {"notes": ["The longitudinal e is largest in size along (x, y, z) = (0.17, 0.63, 0.76), at +2.40 C/m². Of that, −0.22 comes from the electrons with the atoms held, and +2.62 from the atoms' shifts.", "A plate's most nearly longitudinal thickness vibration has a coupling k² of up to 11.9%, with the plate's normal along (x, y, z) = (0.00, 0.25, 0.97). Along it, the static permittivity with the cell held is 23.1, and the stiffness against stretching is 177 GPa. A shear thickness vibration's k² is up to 7.9%, with the normal along (x, y, z) = (0.74, 0.68, 0.00). Its motion is along (x, y, z) = (−0.25, 0.23, 0.94), with an e of 1.33 C/m² in size and a stiffness at zero field of 66.8 GPa. The static permittivity along that normal is 34.9.", "In a film that its substrate holds in the plane, the transverse coefficient e₃₁,f, which is the charge on its faces for a stretch in the plane, is up to 0.85 C/m² in size, with the film's normal along (x, y, z) = (0.00, −0.15, 0.99). With that normal, e₃₁,f is +0.85 C/m² for a stretch along (x, y, z) = (0.98, −0.20, −0.03), against +0.66 for one across that. Of the +0.85, +0.61 comes from the electrons with the atoms held, and +0.24 from the atoms' shifts, to which the vibration at 422 cm⁻¹ (56% Al and 43% O, by kinetic energy) gives +0.27. The harvesting figure e₃₁,f²/ε is up to 3.2 GPa, with the normal along (x, y, z) = (0.00, −0.13, 0.99), where the film's relative permittivity is 25.6.", "In size, the largest longitudinal d is 12.5 pC/N, along (x, y, z) = (0.13, 0.70, 0.70). The largest voltage coefficient g of a plate with electrodes on its faces, which is d over the free crystal's permittivity, both along its normal, is 46.6 mV m/N, along (x, y, z) = (0.08, 0.43, 0.90). The largest shear coefficient of any cut is 20.2 pC/N in size, with the field along (x, y, z) = (0.65, 0.76, 0.00), and the shear in a plane that contains the field. The hydrostatic coefficient, which is the polarisation that an equal pressure on all sides gives, is 15.3 pC/N in size. For a field along the polar axis, in whichever sense gives the larger result, the least of the three principal strain coefficients is 2.2 pC/N, so the crystal swells in every direction.", "A comparison in PBEsol, with a U of 6.2 eV on Ni, on the crystal relaxed again, gave no result. In PBEsol+U the gap is only 0.07 eV, under our limit of 0.1 eV, below which the response to a field may not be converged. That relaxation, and any run in PBEsol with phonons or Berry phases, count in this record's times, but not in its values.", "The remaining notes are on the crystal's structure and ground state.", "The magnetic order is undecided, since the states that were compared may fill their orbitals differently."]}, "run_times": {"this_property": ["r²SCAN+U finite-difference Γ-point phonons with their ground state (20 atoms, 196 k-points, spin-polarised): 44 min on 16 vCPUs (Intel Xeon).", "r²SCAN+U single point with Berry-phase polarisation, 74 runs (20 atoms, spin-polarised): from 29 s to 2.6 min (both of those: 196 k-points) on 16 vCPUs, summing to 88 min.", "HSE06 single point (20 atoms, 32 k-points, spin-polarised): 6.2 min on 16 vCPUs (Intel Xeon).", "HSE06 DFPT permittivity and Born charges with their ground state (20 atoms, 32 k-points, further k-points of its own for the field's response, spin-polarised): 40 min on 32 vCPUs (Intel Xeon).", "PBEsol+U single point, 4 runs (20 atoms, spin-polarised): from 9 s (24 k-points, light settings) to 15 s (48 k-points) on 4 vCPUs (AMD EPYC), summing to 52 s.", "PBEsol+U single point (20 atoms, 432 k-points, spin-polarised): 58 s on 16 vCPUs (Intel Xeon).", "PBEsol+U search for the lowest filling of the orbitals, 2 runs (20 atoms, 12 k-points, spin-polarised, light settings): 7 s each on 4 vCPUs (AMD EPYC).", "PBEsol+U relaxation, 2 runs (20 atoms, spin-polarised): 28 s (96 k-points, 7 steps) and 31 s (196 k-points, 2 steps) on 16 vCPUs (AMD EPYC).", "PBEsol+U single point with band energies, 2 runs (20 atoms, 432 k-points, spin-polarised): 48 s (bands at 74 k-points) and 2.4 min (bands at 437 k-points) on 16 vCPUs (AMD EPYC).", "Together these used 59 vCPU-hours."]}}